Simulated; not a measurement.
{"formula": "Sc6P2N", "space_group": "P2_1/c", "property": "Bader charges", "method": {"name": "r²SCAN, with Bader's analysis of the density", "program": "our DFT code", "known_error": "In our tests on over 100 crystals, our DFT code's and VASP's mean charges of an element differed by 0.01 e in the median, and by about 0.3 e at most, in perchlorates, where our DFT code's match a calculation with all the electrons."}, "notes": ["Sites are numbered by element in the order of the structure's list, and are given only where an element's atoms differ by 0.05 e or more.", "A Bader charge is not an oxidation state: in a salt it's usually smaller, and in an alloy it also counts how the atoms share the space.", "Our own script averages the atoms' charges, and gives any maximum of the density on a bond between two like atoms of a non-metal or metalloid to those atoms.", "Electrons between the atoms, as in an electride, count as an atom's unless the density has a maximum there."], "values": {"mean_charges_e": {"Sc": 1.11, "P": -2.33, "N": -2.02}, "charges_of_unlike_sites_e": {"Sc1": 1.23, "Sc2": 0.92, "Sc3": 1.19}, "mean_basin_volumes_Å3": {"Sc": 15.2, "P": 28.7, "N": 14.7}}, "structure": {"cell": {"a": 5.765, "b": 6.746, "c": 10.011, "beta": 122.93}, "sites": [["Sc", "4e", 0.1191, 0.0302, 0.2504], ["Sc", "4e", 0.1955, 0.6949, 0.053], ["Sc", "4e", 0.3738, 0.1656, 0.0518], ["P", "4e", 0.3137, 0.1173, 0.7517], ["N", "2a", 0, 0, 0]], "relaxed_in": "r²SCAN", "starting_structure": "a calculated one from the Alexandria database"}, "ground_state": {"method": "r²SCAN", "program": "our DFT code", "energy_above_hull_meV_per_atom": 29, "magnetic_order": "none"}, "run_times": {"this_property": ["Our DFT code, r²SCAN single point with Bader charges (18 atoms, 280 k-points): 26 s on 16 vCPUs (AMD EPYC)."]}}